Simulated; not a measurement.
{"material": "amorphous SiO₂/largely crystalline HfO₂ with an oxide layer of 75% B and 25% Sm", "family": "dipole layers between amorphous silica and largely crystalline hafnia", "design": {"dopant": "Sm", "codopant": "B", "share": 75}, "added_cations_1e14_per_cm2": {"B": 5.44, "Sm": 1.81}, "method": "Learned potentials made this structure. NEP89 quenched the two films, and PET-MAD relaxed them, and then, with every mass set to 25 u, melted the middle of the stack at 5000 K, held it at 3200 K for 4.5 ps, cooled it to 1400 K in 9 ps and then to 100 K, and relaxed it. r²SCAN in our DFT code at 500 eV (PAW, Γ point, dipole correction) then relaxed it for up to 12 steps, towards 0.12 eV/Å. Atoms tagged 0 stayed where the potentials put them, and those tagged 2 moved as one body. The undoped stacks' and crystalline oxides' values were calculated beforehand in our DFT code, with the same PAW files. A threshold shift is the vacuum step of a blank, which is the same stack with a layer of HfO₂, less this stack's. The learned potential is poor for open 4f shells, so it melted Y in place of Sm, and only the DFT relaxation tells the two apart. There Sm is trivalent, with its 4f electrons held in the core, so their levels are left out of the gap.", "check_against_measurements": "This method missed its check: for six elements, differences between mean shifts were 0.32 V off, where 0.25 was allowed and predicting no change gives 0.44. That supports a large change's direction, and not its size. The other quantities are unchecked. No measured shift was compared for B. No measured shift was compared for Sm.", "limits": "There is no silicon channel, gate metal or fixed charge, and the layer was put at the interface by hand. The potentials have no explicit long-range electrostatics. PET-MAD's energies favour large dipoles more than r²SCAN's do, so it probably exaggerates differences between layers. The slab's free faces can set its gap. The melt's height is fixed by an assumed volume for each oxide, which the added thickness mostly repeats.", "note": "This is one small glass. Its step scatters from glass to glass by 0.6 to 1.2 V, depending on the layer, so only the mean of many is a prediction. A state's shares are as our DFT code divides it among the atoms, and another division would give other shares.", "caution": "Some of these results are doubtful; see the notes after them.", "zero_of_the_shifts": "The blank only adds HfO₂ to HfO₂, which should shift nothing, yet its vacuum step lies 0.26 ± 0.05 V from that of the stack with no layer, for an unknown cause. So the zero of these shifts is unsure by about that much, and those from the blank were mostly more negative than the measured ones. This layer's mean shift is negative from the blank and positive from the stack with no layer, so the calculation doesn't show which way it moves a threshold.", "threshold_shift_of_all_cells_V": {"mean": -0.208, "standard_error": 0.078, "cells": 127, "mean_from_the_stack_with_no_layer": 0.052}, "r2SCAN": {"vacuum_step_hafnia_less_silica_eV": -0.733, "slab_gap_eV": 4.179, "highest_filled_state_shares": {"O": 0.96, "Si": 0.0, "Hf": 0.04, "Sm": 0.0, "B": 0.0}, "lowest_empty_state_shares": {"O": 0.37, "Si": 0.0, "Hf": 0.62, "Sm": 0.0, "B": 0.01}, "threshold_shift_V": -0.894, "largest_force_left_eV_per_angstrom": 0.085, "dopants": {"B": {"effective_coordination_number": 2.98, "oxygen_bond_angstrom": 1.372, "share_of_its_oxygens_on_Si": 0.11, "share_of_its_oxygens_on_Hf": 0.89}, "Sm": {"effective_coordination_number": 5.53, "oxygen_bond_angstrom": 2.335, "share_of_its_oxygens_on_Si": 0.36, "share_of_its_oxygens_on_Hf": 0.64}}, "Si_O_Si_bridges": 44, "oxygens_on_one_Si": 7, "O_O_bonds": 0}, "structure_from_the_learned_potentials": {"cell_angstrom": [10.5, 10.5, 29.0], "elements": "O O O Si O Si Si Si O O O O O O Si O Si Si O O O O O O Si O Si O O Si Si Si O Si O O O Si Si O O O O O O O O Si O O O Si O Si O O O O O O Si O Si O Si O Si O Si O Si O O O O O O O Hf O O O O O O Hf Hf Hf O Hf O Hf O O Hf O O O O O O O O O O Hf O O Hf O O O O Hf O Hf Hf O O O O Hf O Hf O O Hf O O O Hf Hf O O Hf Hf Hf Hf O Hf Hf O O Hf O O O Sm B O Sm B O B O O B B O B O O O O", "tags": "10100011111111100111100011000101010111110011101110101110000000100111000011211211212212221111122212121121122211221111222221211221111121222221222111111111111111111111", "positions_angstrom": [[7.522, 10.303, 11.654], [4.009, 0.845, 5.854], [0.884, 1.354, 12.354], [4.506, 9.771, 5.969], [3.148, 3.468, 6.321], [2.521, 4.906, 6.918], [3.308, 4.821, 9.829], [9.131, 2.972, 9.361], [4.909, 10.343, 12.249], [10.075, 6.038, 11.51], [9.362, 2.778, 12.639], [2.377, 9.384, 12.164], [1.813, 5.299, 10.209], [8.028, 7.535, 12.431], [6.398, 7.572, 13.124], [4.399, 2.02, 8.214], [7.486, 9.611, 6.16], [4.21, 1.925, 9.854], [6.004, 6.465, 14.195], [3.22, 0.863, 10.624], [9.776, 9.426, 12.683], [7.993, 0.663, 6.019], [10.472, 0.589, 6.404], [8.596, 8.468, 5.746], [6.019, 0.205, 11.152], [5.653, 7.552, 11.712], [9.773, 7.464, 6.302], [3.448, 8.718, 5.258], [9.188, 4.302, 8.432], [3.308, 0.214, 12.145], [3.411, 1.947, 6.917], [8.946, 6.119, 12.642], [0.634, 7.739, 5.413], [0.335, 2.726, 11.837], [2.069, 1.305, 7.575], [3.499, 7.942, 10.31], [1.959, 6.798, 12.257], [8.628, 9.1, 11.68], [1.128, 5.543, 11.641], [7.946, 3.134, 10.458], [2.666, 6.396, 6.21], [0.243, 10.16, 8.799], [8.969, 8.676, 10.156], [3.515, 3.309, 10.275], [1.117, 4.087, 12.363], [9.349, 5.873, 6.229], [5.782, 9.75, 9.89], [2.192, 8.085, 11.251], [0.971, 8.098, 10.203], [8.902, 1.745, 8.298], [5.684, 1.673, 10.52], [9.834, 4.478, 6.943], [4.558, 5.582, 10.511], [7.906, 3.345, 12.071], [0.002, 2.829, 10.236], [1.863, 9.152, 7.098], [10.144, 7.732, 7.879], [6.03, 9.548, 5.388], [9.42, 3.087, 6.138], [0.948, 4.583, 7.092], [9.185, 1.55, 6.697], [3.348, 5.159, 8.275], [4.895, 7.142, 10.342], [7.209, 9.273, 7.723], [2.166, 7.961, 5.984], [6.814, 2.68, 12.987], [10.324, 8.647, 9.229], [7.868, 4.962, 12.401], [1.078, 0.036, 7.459], [4.611, 9.432, 7.567], [5.838, 8.989, 8.521], [5.655, 7.423, 8.91], [3.172, 9.502, 19.217], [4.727, 2.671, 15.012], [1.684, 4.307, 23.69], [6.544, 9.003, 13.828], [6.52, 0.205, 15.424], [4.123, 0.798, 23.74], [9.615, 5.825, 19.563], [8.446, 1.126, 19.817], [1.719, 2.56, 21.733], [8.759, 4.413, 15.571], [1.683, 0.807, 23.686], [6.936, 7.801, 23.69], [0.361, 1.237, 19.84], [5.561, 4.301, 22.216], [0.312, 4.303, 22.214], [8.229, 6.05, 23.314], [5.395, 4.593, 16.129], [6.986, 2.869, 19.517], [6.406, 9.947, 18.066], [5.102, 6.661, 16.07], [0.111, 7.69, 20.132], [4.126, 4.3, 23.741], [5.56, 0.799, 22.218], [9.373, 0.803, 23.742], [6.805, 2.208, 17.611], [1.721, 9.551, 21.732], [8.26, 4.33, 19.256], [9.376, 4.302, 23.74], [3.226, 6.365, 16.116], [0.215, 6.101, 17.985], [9.692, 2.554, 21.924], [3.648, 0.502, 16.697], [0.516, 4.846, 15.619], [8.227, 9.55, 23.316], [9.697, 9.555, 21.927], [4.444, 2.55, 21.927], [7.492, 9.759, 19.69], [2.965, 4.488, 18.996], [6.971, 6.052, 21.731], [9.695, 6.052, 21.921], [5.443, 7.653, 20.074], [4.408, 0.292, 18.526], [2.788, 6.861, 18.628], [10.179, 2.972, 16.362], [8.226, 2.552, 23.317], [4.445, 9.549, 21.924], [6.972, 9.546, 21.733], [6.935, 4.304, 23.687], [1.685, 7.8, 23.684], [7.835, 0.533, 16.885], [1.722, 6.048, 21.728], [1.939, 5.276, 17.279], [1.049, 3.354, 17.768], [4.446, 6.049, 21.924], [0.31, 0.805, 22.217], [5.893, 0.763, 20.091], [3.41, 1.821, 19.212], [5.516, 4.265, 20.055], [1.6, 8.385, 18.98], [1.822, 2.841, 19.572], [9.377, 7.8, 23.737], [9.536, 1.702, 17.859], [0.312, 7.801, 22.212], [5.564, 7.799, 22.217], [2.976, 6.049, 23.312], [2.975, 2.551, 23.315], [4.125, 7.799, 23.741], [4.258, 5.841, 19.65], [2.977, 9.548, 23.315], [6.969, 2.55, 21.734], [6.932, 0.8, 23.687], [2.956, 1.664, 15.351], [5.38, 8.615, 15.844], [9.602, 6.135, 14.115], [0.352, 4.373, 20.165], [10.019, 0.637, 13.94], [9.678, 1.339, 19.18], [8.995, 9.676, 18.193], [6.889, 3.086, 15.083], [9.927, 9.478, 17.146], [0.684, 9.06, 17.386], [6.384, 7.244, 19.125], [7.682, 7.573, 19.271], [8.667, 1.826, 15.417], [6.097, 9.464, 15.058], [4.382, 3.741, 15.808], [3.087, 0.924, 13.57], [9.788, 5.199, 15.11], [5.723, 6.475, 18.144], [3.079, 3.696, 16.2], [0.899, 1.818, 15.319], [9.446, 9.903, 15.941]]}, "structure_after_r2SCAN": {"cell_angstrom": [10.5, 10.5, 29.0], "elements": "O O O Si O Si Si Si O O O O O O Si O Si Si O O O O O O Si O Si O O Si Si Si O Si O O O Si Si O O O O O O O O Si O O O Si O Si O O O O O O Si O Si O Si O Si O Si O Si O O O O O O O Hf O O O O O O Hf Hf Hf O Hf O Hf O O Hf O O O O O O O O O O Hf O O Hf O O O O Hf O Hf Hf O O O O Hf O Hf O O Hf O O O Hf Hf O O Hf Hf Hf Hf O Hf Hf O O Hf O O O Sm B O Sm B O B O O B B O B O O O O", "tags": "10100011111111100111100011000101010111110011101110101110000000100111000011211211212212221111122212121121122211221111222221211221111121222221222111111111111111111111", "positions_angstrom": [[7.552, 10.367, 11.597], [4.009, 0.845, 5.854], [0.895, 1.393, 12.29], [4.506, 9.771, 5.969], [3.148, 3.468, 6.321], [2.521, 4.906, 6.918], [3.309, 4.83, 9.829], [9.135, 2.979, 9.343], [4.93, 10.367, 12.234], [10.051, 6.034, 11.431], [9.372, 2.835, 12.565], [2.405, 9.41, 12.161], [1.818, 5.326, 10.192], [7.996, 7.567, 12.319], [6.41, 7.641, 13.099], [4.399, 2.02, 8.214], [7.486, 9.611, 6.16], [4.208, 1.939, 9.843], [6.038, 6.554, 14.203], [3.234, 0.857, 10.59], [9.788, 9.419, 12.611], [7.993, 0.663, 6.019], [10.472, 0.589, 6.404], [8.596, 8.468, 5.746], [6.029, 0.242, 11.129], [5.603, 7.592, 11.721], [9.773, 7.464, 6.302], [3.448, 8.718, 5.258], [9.188, 4.302, 8.432], [3.327, 0.245, 12.126], [3.411, 1.947, 6.917], [8.941, 6.191, 12.573], [0.634, 7.739, 5.413], [0.355, 2.767, 11.784], [2.069, 1.305, 7.575], [3.475, 7.942, 10.291], [1.929, 6.83, 12.248], [8.625, 9.13, 11.62], [1.116, 5.577, 11.611], [7.942, 3.186, 10.418], [2.666, 6.396, 6.21], [0.243, 10.16, 8.799], [8.941, 8.687, 10.1], [3.499, 3.315, 10.272], [1.116, 4.126, 12.338], [9.349, 5.873, 6.229], [5.786, 9.758, 9.886], [2.18, 8.118, 11.249], [0.956, 8.116, 10.205], [8.902, 1.745, 8.298], [5.689, 1.701, 10.491], [9.834, 4.478, 6.943], [4.554, 5.591, 10.517], [7.904, 3.376, 12.024], [0.018, 2.854, 10.189], [1.863, 9.152, 7.098], [10.144, 7.732, 7.879], [6.03, 9.548, 5.388], [9.42, 3.087, 6.138], [0.948, 4.583, 7.092], [9.185, 1.55, 6.697], [3.348, 5.159, 8.275], [4.877, 7.156, 10.339], [7.209, 9.273, 7.723], [2.166, 7.961, 5.984], [6.797, 2.699, 12.9], [10.315, 8.653, 9.219], [7.883, 4.984, 12.459], [1.078, 0.036, 7.459], [4.611, 9.432, 7.567], [5.838, 8.989, 8.521], [5.655, 7.423, 8.91], [3.15, 9.835, 19.092], [4.591, 3.108, 14.797], [1.638, 4.664, 23.591], [6.648, 9.077, 13.77], [6.56, 0.374, 15.272], [4.077, 1.155, 23.641], [9.566, 6.175, 19.457], [8.381, 1.46, 19.72], [1.673, 2.918, 21.635], [8.777, 4.749, 15.602], [1.637, 1.164, 23.588], [6.889, 8.159, 23.592], [0.294, 1.569, 19.765], [5.514, 4.658, 22.118], [0.266, 4.661, 22.116], [8.182, 6.407, 23.216], [5.255, 4.863, 16.196], [6.929, 3.209, 19.415], [6.34, 10.268, 17.972], [5.021, 6.921, 16.035], [0.069, 8.03, 20.033], [4.079, 4.657, 23.642], [5.514, 1.156, 22.119], [9.327, 1.16, 23.644], [6.734, 2.525, 17.499], [1.675, 9.909, 21.634], [8.202, 4.659, 19.172], [9.33, 4.659, 23.642], [3.153, 6.654, 16.016], [0.143, 6.43, 17.863], [9.646, 2.912, 21.826], [3.666, 0.883, 16.582], [0.55, 5.112, 15.521], [8.181, 9.907, 23.217], [9.651, 9.912, 21.828], [4.398, 2.907, 21.828], [7.424, 10.092, 19.606], [2.908, 4.814, 18.94], [6.924, 6.41, 21.633], [9.649, 6.41, 21.822], [5.411, 8.012, 19.98], [4.365, 0.649, 18.43], [2.737, 7.186, 18.535], [10.177, 3.22, 16.27], [8.18, 2.909, 23.219], [4.399, 9.906, 21.826], [6.925, 9.904, 21.635], [6.889, 4.661, 23.589], [1.639, 8.158, 23.585], [7.755, 0.834, 16.796], [1.675, 6.406, 21.63], [1.875, 5.578, 17.203], [0.959, 3.669, 17.718], [4.399, 6.407, 21.826], [0.263, 1.163, 22.118], [5.837, 1.116, 19.987], [3.343, 2.15, 19.128], [5.465, 4.612, 19.954], [1.573, 8.719, 18.904], [1.762, 3.174, 19.496], [9.331, 8.157, 23.638], [9.494, 1.982, 17.761], [0.266, 8.158, 22.114], [5.517, 8.156, 22.119], [2.93, 6.406, 23.214], [2.929, 2.909, 23.217], [4.079, 8.156, 23.642], [4.202, 6.172, 19.571], [2.93, 9.906, 23.216], [6.923, 2.908, 21.636], [6.886, 1.158, 23.589], [2.928, 1.95, 15.2], [5.31, 8.85, 15.693], [9.607, 6.346, 14.022], [0.299, 4.739, 20.069], [9.895, 0.744, 13.883], [9.618, 1.655, 19.091], [8.938, 9.998, 18.159], [6.841, 3.526, 14.979], [9.857, 9.776, 17.12], [0.634, 9.405, 17.336], [6.339, 7.579, 19.037], [7.642, 7.894, 19.168], [8.606, 2.132, 15.36], [6.121, 9.635, 14.938], [4.252, 4.056, 15.745], [3.115, 1.035, 13.502], [9.811, 5.475, 15.071], [5.671, 6.809, 18.065], [2.969, 3.959, 16.165], [0.872, 2.04, 15.227], [9.354, 10.13, 15.903]]}, "notes_on_the_results": {"known_limit": "Where our DFT code holds a lanthanide's 4f shell in the core, it uses pslibrary's PAW files with an added f projector. That projector was set by agreement with VASP, so a repeat in VASP isn't wholly independent. "}, "run_times": ["melt and quench of 2 cells with the learned potential PET-MAD, 64 runs (164 atoms): 2,184 to 7,458 s each on 4 vCPUs (AMD EPYC, Intel Xeon).", "r²SCAN relaxation in our DFT code, 128 runs (164 atoms): 127 to 865 s each on 16 vCPUs (AMD EPYC, Intel Xeon).", "HSE06 single point in our DFT code, 4 runs (164 atoms): 640 to 742 s each on 16 vCPUs (AMD EPYC, Intel Xeon)."]}